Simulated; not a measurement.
{"layers_of": "CH", "formula": "CH", "series": "Only the coverage changes.", "face": "Ir(111)", "about": "Part of a network of reactions for the thermal atomic layer deposition of Ir on itself. The slab was cut from the crystal at rev-vdW-DF2's lattice (a = 3.859 Å), and is 11.1 Å thick, with its lowest 67% of atoms held. In rev-vdW-DF2's tests of this slab with Cl, CO and an adatom, a finer k-mesh than the energies' moved an energy of adsorption by up to 0.02 eV (1.0%), a wider cell (where the site was the same) by 0.05 eV (2.3%), and more held layers by 0.06 eV (2.9%), where the percentages are of those energies' mean size.", "method": "Plane-wave PAW DFT in our DFT code. rev-vdW-DF2 made the structures and vibrations, from starts that learned potentials proposed, and r²SCAN+rVV10, optB88-vdW and RPBE are single points on those structures. optB88-vdW is close kin to rev-vdW-DF2, so their agreement shows little. RPBE has no dispersion, so it binds large fragments too weakly, to the slab and to each other. A star marks what is adsorbed. Energies are electronic, with no zero-point energy unless they say so. PET-MAD ran with D3 dispersion. The slab is Ir96, with its lowest 64 atoms held, in a cell of 1.03 nm² by 27.5 Å, with a dipole correction. Its k-mesh is 2×2 shifted for structures and 3×3 shifted for energies, which are extrapolated from a Gaussian smearing of 0.2 eV. Each energy had a search for lower electronic states. rev-vdW-DF2's also tested for a magnet, and the other methods have spin only where it found one. Each layer is the lowest that was found with every copy whole and touching the slab, and with no atom of the slab over about 1.8 Å from its site. It has to repeat with the cell, so an order that doesn't fit is missed. Copies may not come within bonding distance, of about 1.25 single bonds, except by metal, Si or B atoms, or as bare P. Nothing here tests a layer against breaking up, or against a compound of the film.", "known_errors": ["Against 9 binding energies of H, O and small molecules on Ru, Rh and Ir, derived from measurements, the mean absolute error was 0.33 eV (29% of the mean size) in rev-vdW-DF2, 0.49 (43%) in r²SCAN+rVV10, 0.33 (29%) in optB88-vdW and 0.29 (25%) in RPBE. In rev-vdW-DF2, all of them were too strong. RPBE's error is mostly that of NH₃ and two alkanes, which it binds too weakly or not at all. In rev-vdW-DF2, 7 differences between them of over 0.2 eV (0.61 on average) were 25% off, and 100% had the right sign. So rev-vdW-DF2 missed our pass mark (0.2 eV and 25%, with differences under 50% off and 85% right in sign). Trends between faces are barely tested. No measured case had a halogen, a precursor or a large ligand, or was on Mo or a compound.", "Against the 7 densest layers seen in vacuum on Ru and Rh, the mean absolute error was 0.10 of a layer (17% of the mean size) in rev-vdW-DF2, 0.14 (23%) in r²SCAN+rVV10, 0.10 (17%) in optB88-vdW and 0.08 (14%) in RPBE. Ours end where one more molecule binds by under 30 kT, partly at assumed temperatures, and Cl's and Br's were 56% and 31% too dense in rev-vdW-DF2, though slow sticking may limit the measured ones. Against 2 measured falls of binding with coverage on Ru, the mean absolute error was 0.18 eV (41% of the mean size) in rev-vdW-DF2, 0.15 (34%) in r²SCAN+rVV10, 0.18 (40%) in optB88-vdW and 0.07 (16%) in RPBE. So rev-vdW-DF2 met our pass mark (20% in the layers, and 0.2 eV and 50% in the falls). No measured case was of a large ligand, or on Mo or a compound.", "For 42 random fragments and faces, a search twice as long from another seed differed by 0.010 eV a copy on average over 216 counts (4% of their mean change with coverage), and 0.24 at worst, where no atom of the slab had moved by over 0.8 Å. Where one had, it was 0.037 eV a copy on average over 69 counts (11% of their mean change with coverage), and 0.23 at worst.", "In 54 random cases with no spin in the narrower cells, VASP's r²SCAN+rVV10 gave the changes in a copy's mean energy with coverage within 0.011 eV of this program's on average (2.4% of their mean size), and 0.05 eV at worst."], "search": "At each count the learned potential PET-MAD began 64 to 96 relaxations, of ordered and random arrangements and of changes to the lowest. Another learned potential also ranked the lowest, with short anneals. DFT relaxed up to 4 of each count, and a lower one may exist.", "reaction": "CH4(g) → CH* + 1.5 H2(g)", "how_to_read": "A further copy's energy is the mean for those added since the row before. Structures have z from the clean slab's highest atom. Distances between copies leave out H. Only the last listed copy vibrates, with everything else still, and it needn't be a typical one.", "clean_face_in_rev-vdW-DF2": {"sides_Å": [[10.91, 0.0], [-5.46, 9.45]], "repeats_of_its_smallest_cell": 16, "work_function_eV": 5.75, "highest_atoms_Å": "Ir 0.00 0.00 -2.18; Ir -1.36 2.36 -2.18; Ir -2.72 4.72 -2.18; Ir -4.09 7.09 -2.18; Ir 2.73 0.00 -2.18; Ir 1.37 2.36 -2.18; Ir 0.00 4.72 -2.18; Ir -1.36 7.09 -2.18; Ir 5.46 0.00 -2.18; Ir 4.10 2.36 -2.18; Ir 2.73 4.72 -2.18; Ir 1.37 7.09 -2.18; Ir 8.19 0.00 -2.18; Ir 6.83 2.36 -2.18; Ir 5.46 4.72 -2.18; Ir 4.10 7.09 -2.18; Ir 0.01 1.57 0.00; Ir -1.35 3.93 0.00; Ir -2.72 6.29 0.00; Ir -4.08 8.66 0.00; Ir 2.74 1.57 0.00; Ir 1.38 3.93 0.00; Ir 0.01 6.29 0.00; Ir -1.35 8.66 0.00; Ir 5.47 1.57 0.00; Ir 4.11 3.93 0.00; Ir 2.74 6.29 0.00; Ir 1.38 8.66 0.00; Ir 8.20 1.57 0.00; Ir 6.83 3.93 0.00; Ir 5.47 6.29 0.00; Ir 4.11 8.66 0.00"}, "layers": [{"copies": 1, "per_nm²": 1.0, "each_further_copy_eV": {"rev-vdW-DF2": 0.41, "r²SCAN+rVV10": 0.41, "optB88-vdW": 0.49, "RPBE": 0.82, "range": "0.41 eV, 77% of their mean size (0.08 eV without RPBE)", "signs": "agree"}, "in_rev-vdW-DF2": {"copies_by_their_bonds": {"C to 3 Ir": 1}, "bonds_to_the_slab_Å": {"C–Ir": "2.01 to 2.02"}, "mean_bader_charge_e": -0.31, "work_function_eV": 5.52, "largest_move_of_a_slab_atom_Å": 0.11, "the_last_copy's_wavenumbers_cm-1": "432 443 623 748 750 3001", "structure_Å": "C 8.21 4.71 1.26; H 8.21 4.71 2.36"}}, {"copies": 4, "per_nm²": 3.9, "each_further_copy_eV": {"rev-vdW-DF2": 0.54, "r²SCAN+rVV10": 0.56, "optB88-vdW": 0.61, "RPBE": 0.95, "range": "0.41 eV, 62% of their mean size (0.07 eV without RPBE)", "signs": "agree"}, "mean_of_all_copies_eV": {"rev-vdW-DF2": 0.51, "r²SCAN+rVV10": 0.52, "optB88-vdW": 0.58, "RPBE": 0.92}, "in_rev-vdW-DF2": {"copies_by_their_bonds": {"C to 3 Ir": 4}, "bonds_to_the_slab_Å": {"C–Ir": "2.00 to 2.02"}, "to_the_nearest_other_copy_Å": "4.73", "mean_bader_charge_e": -0.31, "work_function_eV": 4.89, "largest_move_of_a_slab_atom_Å": 0.1, "the_last_copy's_wavenumbers_cm-1": "427 440 636 740 745 3011", "structure_Å": "C 5.46 4.72 1.29; H 5.47 4.72 2.39; C 1.37 7.09 1.29; H 1.38 7.08 2.39; C 2.73 0.00 1.29; H 2.74 -0.01 2.39; C -1.36 2.36 1.29; H -1.35 2.35 2.39"}}, {"copies": 6, "per_nm²": 5.8, "each_further_copy_eV": {"rev-vdW-DF2": 0.76, "r²SCAN+rVV10": 0.78, "optB88-vdW": 0.84, "RPBE": 1.18, "range": "0.42 eV, 47% of their mean size (0.08 eV without RPBE)", "signs": "agree"}, "mean_of_all_copies_eV": {"rev-vdW-DF2": 0.59, "r²SCAN+rVV10": 0.61, "optB88-vdW": 0.66, "RPBE": 1.0}, "in_rev-vdW-DF2": {"copies_by_their_bonds": {"C to 3 Ir": 6}, "bonds_to_the_slab_Å": {"C–Ir": "1.99 to 2.05"}, "to_the_nearest_other_copy_Å": "2.87 to 3.25", "mean_bader_charge_e": -0.3, "work_function_eV": 4.53, "largest_move_of_a_slab_atom_Å": 0.17, "the_last_copy's_wavenumbers_cm-1": "419 421 668 746 774 3027", "structure_Å": "C 6.83 7.01 1.34; H 6.81 6.95 2.44; C 6.89 2.38 1.36; H 6.95 2.41 2.45; C -0.08 0.04 1.34; H -0.12 0.05 2.43; C 2.81 4.78 1.33; H 2.84 4.83 2.43; C -0.06 4.79 1.32; H -0.09 4.84 2.42; C 4.07 0.76 1.40; H 4.03 0.74 2.50"}}, {"copies": 8, "per_nm²": 7.8, "each_further_copy_eV": {"rev-vdW-DF2": 0.89, "r²SCAN+rVV10": 0.92, "optB88-vdW": 0.97, "RPBE": 1.32, "range": "0.43 eV, 42% of their mean size (0.08 eV without RPBE)", "signs": "agree"}, "mean_of_all_copies_eV": {"rev-vdW-DF2": 0.67, "r²SCAN+rVV10": 0.69, "optB88-vdW": 0.74, "RPBE": 1.08}, "in_rev-vdW-DF2": {"copies_by_their_bonds": {"C to 3 Ir": 8}, "bonds_to_the_slab_Å": {"C–Ir": "2.00 to 2.04"}, "to_the_nearest_other_copy_Å": "2.77 to 3.20", "mean_bader_charge_e": -0.3, "work_function_eV": 4.19, "largest_move_of_a_slab_atom_Å": 0.24, "the_last_copy's_wavenumbers_cm-1": "455 506 657 768 843 3006", "structure_Å": "C 5.41 0.00 1.39; H 5.43 -0.02 2.49; C -2.63 4.74 1.36; H -2.59 4.69 2.45; C 4.15 5.58 1.45; H 4.17 5.62 2.54; C 1.34 7.01 1.40; H 1.27 7.00 2.49; C 2.63 3.09 1.41; H 2.58 3.06 2.51; C 5.41 9.49 1.36; H 5.36 9.52 2.46; C -2.74 7.88 1.45; H -2.73 7.88 2.55; C 6.90 2.33 1.34; H 6.97 2.29 2.44"}}, {"copies": 10, "per_nm²": 9.7, "each_further_copy_eV": {"rev-vdW-DF2": 1.09, "r²SCAN+rVV10": 1.13, "optB88-vdW": 1.18, "RPBE": 1.58, "range": "0.49 eV, 39% of their mean size (0.09 eV without RPBE)", "signs": "agree"}, "mean_of_all_copies_eV": {"rev-vdW-DF2": 0.75, "r²SCAN+rVV10": 0.78, "optB88-vdW": 0.83, "RPBE": 1.18}, "in_rev-vdW-DF2": {"copies_by_their_bonds": {"C to 3 Ir": 10}, "bonds_to_the_slab_Å": {"C–Ir": "2.00 to 2.05"}, "to_the_nearest_other_copy_Å": "2.74 to 2.85", "mean_bader_charge_e": -0.3, "work_function_eV": 3.87, "largest_move_of_a_slab_atom_Å": 0.24, "the_last_copy's_wavenumbers_cm-1": "449 489 697 819 840 3016", "structure_Å": "C 5.43 0.03 1.37; H 5.46 0.02 2.47; C 5.42 3.11 1.45; H 5.40 3.11 2.55; C 1.43 0.88 1.45; H 1.45 0.91 2.55; C 0.01 4.73 1.37; H 0.01 4.73 2.47; C 6.88 5.52 1.45; H 6.88 5.55 2.55; C -1.40 7.09 1.38; H -1.37 7.08 2.48; C 2.78 4.78 1.39; H 2.74 4.83 2.49; C -1.36 2.36 1.41; H -1.35 2.36 2.51; C 8.20 -0.05 1.39; H 8.20 -0.02 2.49; C 5.40 7.89 1.47; H 5.39 7.90 2.57"}}, {"copies": 12, "per_nm²": 11.6, "each_further_copy_eV": {"rev-vdW-DF2": 1.4, "r²SCAN+rVV10": 1.48, "optB88-vdW": 1.51, "RPBE": 1.97, "range": "0.57 eV, 36% of their mean size (0.11 eV without RPBE)", "signs": "agree"}, "mean_of_all_copies_eV": {"rev-vdW-DF2": 0.86, "r²SCAN+rVV10": 0.89, "optB88-vdW": 0.94, "RPBE": 1.31}, "in_rev-vdW-DF2": {"copies_by_their_bonds": {"C to 3 Ir": 12}, "bonds_to_the_slab_Å": {"C–Ir": "1.99 to 2.07"}, "to_the_nearest_other_copy_Å": "2.73", "mean_bader_charge_e": -0.3, "work_function_eV": 3.6, "largest_move_of_a_slab_atom_Å": 0.21, "the_last_copy's_wavenumbers_cm-1": "456 549 684 849 872 3003", "structure_Å": "C 1.45 2.31 1.43; H 1.45 2.31 2.53; C 2.81 4.68 1.43; H 2.82 4.68 2.53; C 6.83 5.51 1.45; H 6.80 5.52 2.54; C 8.10 0.05 1.38; H 8.10 0.05 2.48; C 4.10 0.78 1.45; H 4.07 0.80 2.54; C 5.47 3.15 1.45; H 5.44 3.16 2.54; C -5.37 9.40 1.43; H -5.37 9.40 2.53; C 4.18 7.04 1.43; H 4.18 7.04 2.53; C 1.27 7.14 1.38; H 1.28 7.14 2.48; C 9.46 2.42 1.38; H 9.47 2.41 2.48; C -2.72 7.87 1.45; H -2.75 7.89 2.54; C -0.09 4.78 1.38; H -0.08 4.77 2.48"}}, {"copies": 14, "per_nm²": 13.6, "each_further_copy_eV": {"rev-vdW-DF2": 1.98, "r²SCAN+rVV10": 2.05, "optB88-vdW": 2.16, "RPBE": 2.64, "range": "0.66 eV, 30% of their mean size (0.18 eV without RPBE)", "signs": "agree"}, "mean_of_all_copies_eV": {"rev-vdW-DF2": 1.02, "r²SCAN+rVV10": 1.06, "optB88-vdW": 1.12, "RPBE": 1.5}, "in_rev-vdW-DF2": {"copies_by_their_bonds": {"C to 3 Ir": 14}, "bonds_to_the_slab_Å": {"C–Ir": "1.98 to 2.03"}, "to_the_nearest_other_copy_Å": "2.62 to 3.03", "mean_bader_charge_e": -0.31, "work_function_eV": 3.21, "largest_move_of_a_slab_atom_Å": 0.21, "the_last_copy's_wavenumbers_cm-1": "527 576 696 868 903 2999", "structure_Å": "C 9.55 2.34 1.40; H 9.55 2.33 2.50; C -1.36 7.21 1.42; H -1.36 7.19 2.51; C 1.48 2.30 1.41; H 1.46 2.31 2.51; C 4.09 7.09 1.43; H 4.09 7.09 2.53; C -4.07 7.17 1.40; H -4.07 7.18 2.50; C 2.66 9.43 1.40; H 2.65 9.43 2.50; C 5.40 4.67 1.40; H 5.39 4.66 2.50; C 4.10 0.79 1.46; H 4.10 0.79 2.56; C 6.72 2.30 1.42; H 6.74 2.31 2.51; C -5.38 9.44 1.40; H -5.37 9.43 2.50; C 1.35 7.16 1.40; H 1.35 7.17 2.50; C -2.75 4.74 1.40; H -2.75 4.74 2.50; C 0.02 4.74 1.40; H 0.03 4.74 2.50; C 2.78 4.67 1.40; H 2.79 4.66 2.50"}}, {"copies": 16, "per_nm²": 15.5, "each_further_copy_eV": {"rev-vdW-DF2": 2.19, "r²SCAN+rVV10": 2.25, "optB88-vdW": 2.31, "RPBE": 2.79, "range": "0.60 eV, 25% of their mean size (0.12 eV without RPBE)", "signs": "agree"}, "mean_of_all_copies_eV": {"rev-vdW-DF2": 1.17, "r²SCAN+rVV10": 1.21, "optB88-vdW": 1.27, "RPBE": 1.66}, "in_rev-vdW-DF2": {"copies_by_their_bonds": {"C to 3 Ir": 16}, "bonds_to_the_slab_Å": {"C–Ir": "2.00"}, "to_the_nearest_other_copy_Å": "2.73", "mean_bader_charge_e": -0.31, "work_function_eV": 2.98, "largest_move_of_a_slab_atom_Å": 0.21, "the_last_copy's_wavenumbers_cm-1": "579 582 702 908 910 2997", "structure_Å": "C -0.02 3.16 1.43; H -0.02 3.16 2.53; C 5.44 7.89 1.43; H 5.44 7.88 2.53; C 6.80 0.80 1.43; H 6.81 0.80 2.53; C 9.53 0.80 1.43; H 9.54 0.80 2.53; C 4.08 5.52 1.43; H 4.08 5.52 2.53; C -0.02 7.89 1.43; H -0.01 7.89 2.53; C 2.71 3.16 1.43; H 2.71 3.16 2.53; C -2.75 7.89 1.43; H -2.74 7.89 2.53; C 8.17 3.16 1.43; H 8.17 3.16 2.53; C 5.44 3.16 1.43; H 5.44 3.16 2.53; C 2.71 7.89 1.43; H 2.71 7.89 2.53; C 1.35 0.80 1.43; H 1.35 0.80 2.53; C -1.38 5.52 1.43; H -1.38 5.52 2.53; C 1.35 5.52 1.43; H 1.35 5.52 2.53; C 6.80 5.52 1.43; H 6.81 5.52 2.53; C 4.08 0.80 1.43; H 4.08 0.80 2.53"}}], "denser_layers": "With 17 copies PET-MAD's relaxations left no such layer: two copies came within bonding distance (32 starts). DFT didn't try that count. So the last row is where the search ended, and a real layer may saturate before or after it.", "whether_the_methods_agree_on_further_copies": {"margin_eV": 0.05, "on_each_member's_sign": {"agree": 8, "disagree": 0}, "on_each_pair's_order": {"agree": 28, "disagree": 0}}, "run_times": ["a search for a fragment's layers with the learned potential PET-MAD (136 atoms): 1,180 s on 16 vCPUs (AMD EPYC).", "anneals by molecular dynamics, and relaxations with a learned potential, and not DFT, 8 runs (98 to 128 atoms): 87 to 118 s each on one shared H100.", "relaxations with a learned potential, and not DFT, 8 runs (98 to 128 atoms): 1 s each on one shared H100.", "rev-vdW-DF2 relaxation of a slab in our DFT code, 30 runs (96 to 128 atoms): 58 to 135 s each on 16 vCPUs (AMD EPYC).", "rev-vdW-DF2 single point on a slab in our DFT code, with a search for lower electronic states, 10 runs (96 to 128 atoms): 30 to 487 s each on 16 vCPUs (AMD EPYC).", "r²SCAN+rVV10 single point on a slab in our DFT code, with a search for lower electronic states, 9 runs (96 to 128 atoms): 204 to 253 s each on 16 vCPUs (AMD EPYC).", "optB88-vdW single point on a slab in our DFT code, with a search for lower electronic states, 9 runs (96 to 128 atoms): 52 to 103 s each on 16 vCPUs (AMD EPYC).", "RPBE single point on a slab in our DFT code, with a search for lower electronic states, 9 runs (96 to 128 atoms): 39 to 76 s each on 16 vCPUs (AMD EPYC).", "rev-vdW-DF2 force constants of an adsorbate by finite differences in our DFT code, 8 runs (98 to 128 atoms): 236 to 299 s each on 16 vCPUs (AMD EPYC)."]}